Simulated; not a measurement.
{"step": "MoO2Br2* → MoOBr2* + O*", "covered_by": "Br*, 10 in the cell, or 7.4 a nm²", "face": "Mo₃Si(110)", "about": "Part of a network of reactions for the thermal atomic layer deposition of Mo3Si on itself. The slab was cut from the crystal at rev-vdW-DF2's lattice (a = 4.891 Å), and is 6.7 Å thick, with its lowest 44% of atoms held and Si outermost. In rev-vdW-DF2 it had the lowest surface energy of 15 endings of 5 low-index faces that aren't polar, each in its smallest cell, at chemical potentials midway between those of the film's equilibria with its two neighbouring solids. In rev-vdW-DF2's tests of this slab with Cl, CO and an adatom, a finer k-mesh than the energies' moved an energy of adsorption by up to 0.008 eV (0.5%), a wider cell (where the site was the same) by 0.005 eV (0.3%), and more held layers by 0.05 eV (3.1%), where the percentages are of those energies' mean size.", "method": "Plane-wave PAW DFT in our DFT code. rev-vdW-DF2 made the structures and vibrations, from starts that learned potentials proposed, and r²SCAN+rVV10, optB88-vdW and RPBE are single points on those structures. optB88-vdW is close kin to rev-vdW-DF2, so their agreement shows little. RPBE has no dispersion, so it binds large fragments too weakly, to the slab and to each other. A star marks what is adsorbed. Energies are electronic, with no zero-point energy unless they say so. PET-MAD ran with D3 dispersion. The slab is Mo48Si24, with its lowest 32 atoms held, in a cell of 1.35 nm² by 22.5 Å, with a dipole correction. Its k-mesh is 2×2 shifted for structures and 3×3 shifted for energies, which are extrapolated from a Gaussian smearing of 0.2 eV. Each energy had a search for lower electronic states. rev-vdW-DF2's also tested for a magnet, and the other methods have spin only where it found one. In a bond or a structure the slab's atoms are marked (s) and the layer's (l), and z is from the slab's highest atom under the layer alone. Atoms count as bonded within 1.22 times the sum of their covalent radii plus 0.1 Å, and hollows of different stacking aren't told apart. Wavenumbers are with the slab held still, so by the reduced mass the stretch of a bond to one of its atoms is too low, by up to about half where that atom is much the lighter. The layer is held still too, so the stretch of a heavy atom's bond to one of its light atoms can be several times too low. The layer's copies are spectators, and whatever the equation names is added to them. Every structure has that same count, which stay whole on the slab but are arranged anew, and its energy is taken against the layer alone, as its own search arranged it, which needn't be the lowest way. What is added can squeeze the spectators into the rest of a small cell, which can cost more than on a wide face at this coverage. Only a metal atom that is added, bare or in a complex, may bond to spectators, and not if one of its ligands is their like. Any other bond to one counts as another species, and so as another step. Whether such a layer would form, or last at a process's temperature, isn't tested here. Each reactant and product is at its lowest found, in a cell of its own with the whole layer. But MoO2Br2* was sought by landing the free molecule, so a lower form may lie behind a barrier. A path may pass through such a form, and the values still count from the given one.", "the_layer_alone_in_rev-vdW-DF2": {"copies_by_their_bonds": {"Br to 1 Mo and 1 Si": 6, "Br to 1 Mo": 2, "Br to 1 Si": 2}}, "search": "The learned potential PET-MAD began 18 scans and 40 guesses with the bonds half made, tried tops in 64 further arrangements of the spectators, and refined the lowest. DFT tried 3 of its lowest paths, and a lower one may exist. Moves between sites, of the spectators too, are taken to be faster than the step.", "known_errors": ["Against 15 barriers of small molecules on Ru, Rh, Ir and NiAl, derived from measurements (three are those of functionals that match molecular beams, one of them RPBE), the mean absolute error was 0.41 eV (46% of the mean size) in rev-vdW-DF2, 0.50 (55%) in r²SCAN+rVV10, 0.35 (39%) in optB88-vdW and 0.16 (18%) in RPBE. On average rev-vdW-DF2 put the 7 from the gas 0.56 eV (77%) too low, the 5 splittings on the surface 0.29 eV (31%) too low and the 3 recombinations 0.28 eV (22%) too high. In rev-vdW-DF2, 29 differences between them of over 0.2 eV (0.87 on average) were 58% off, and 86% had the right sign. So rev-vdW-DF2 missed our pass mark (0.2 eV and 25%, with differences under 50% off and 85% right in sign). RPBE met it. Trends between faces are barely tested. No measured case had a halogen, a precursor or a large ligand, or was on Mo or a silicide.", "In all 26 whole reactions that were checked against tabulated enthalpies (of metal halides, carbonyls and RuO₄), all four methods put the way from the gaseous precursor to the film too far uphill, by a mean 1.6 to 1.9 eV a molecule (47% to 57% of the mean size). Their spread doesn't show this error, and how it's shared among the steps is unknown.", "That check is of clean faces. Among spectators only two values were checked, water's binding among O on Ru and CO's barrier to burning among O on Rh (with 0.44 of a layer, against the measured 0.5), and the mean absolute error was 0.18 eV (20% of the mean size) in rev-vdW-DF2, 0.33 (37%) in r²SCAN+rVV10, 0.18 (21%) in optB88-vdW and 0.27 (30%) in RPBE. These are too few for a pass.", "A lower arrangement may exist. A fragment that is no step's reactant has seldom had such a start.", "Of 161 random states and tops on covered faces, a search twice as long from another seed found one lower by over 0.1 eV for 29 (18%), by 1.12 eV at most, and only a higher one for 25. It found one for 1 of the 2 that had none.", "In 14 random cases with no spin in the narrower cells, VASP's r²SCAN+rVV10 gave the saddles' heights over their two ends within 0.008 eV of this program's on average (1.0% of their mean size), and 0.04 eV at worst."], "outcome": "On the lowest proposed path DFT found no saddle, and its products relaxed straight back to the reactants. The path may rise further, so the barrier is a lower bound for it. The top is no stationary point: DFT relaxed it with its reacting coordinates held where PET-MAD's path was highest, and with springs on any other bond within the adsorbate that was about to part.", "top_above_the_reactants_eV": {"covered": {"rev-vdW-DF2": 0.64, "r²SCAN+rVV10": 0.47, "optB88-vdW": 0.87, "RPBE": 2.84, "range": "2.37 eV, 197% of their mean size (0.40 eV without RPBE)"}, "clean": {"rev-vdW-DF2": 0.77, "r²SCAN+rVV10": 0.82, "optB88-vdW": 0.76, "RPBE": 0.71}}, "top_above_the_free_molecule_eV": {"covered": {"rev-vdW-DF2": 0.27, "r²SCAN+rVV10": 0.03, "optB88-vdW": 0.37, "RPBE": 3.04, "range": "3.01 eV, 325% of their mean size (0.34 eV without RPBE)", "signs": "too near zero to tell"}, "clean": {"rev-vdW-DF2": -2.61, "r²SCAN+rVV10": -2.8, "optB88-vdW": -2.59, "RPBE": -0.62}}, "rates": {"about": "By transition-state theory, at kT/h over the highest in free energy of the top and the two sides, with no tunnelling, diffusion or count of equivalent paths. Where two fragments meet, a constant is per site, and is to be multiplied by both coverages. The adsorbate's atoms vibrate harmonically on a rigid slab, with imaginary modes and those under 50 cm⁻¹ raised to that, which understates the entropy of what is loosely bound. They leave out the layer's own vibrations and the entropy of its arrangements. The products apart have no energy here, so no rise to them is counted.", "°C": [200, 300, 400], "forward": {"rev-vdW-DF2_zero_point_change_to_the_top_eV": 0.0, "rev-vdW-DF2_prefactor_over_the_top_at_300_°C_per_s": "2.8e+10", "log10_rate_constant_per_s": {"rev-vdW-DF2": [3.7, 4.9, 5.7], "r²SCAN+rVV10": [5.5, 6.4, 7.0], "optB88-vdW": [1.2, 2.8, 3.9], "RPBE": [-19.7, -14.5, -10.8], "range": [25.2, 20.9, 17.8], "range_without_RPBE": [4.3, 3.6, 3.1]}}, "from_the_gas": {"about": "Of an ideal gas that is trapped at every collision, and then either leaves or takes this step, on 15 sites a nm². It assumes a free way to where the path begins, which may be a ready hole in the layer, so the real chance may be orders of magnitude lower.", "collisions_per_site_and_s_at_10_Pa": [4800.0, 4300.0, 4000.0], "log10_chance_per_collision_if_the_way_in_is_free": {"rev-vdW-DF2": [-9.9, -9.2, -8.7], "r²SCAN+rVV10": [-7.3, -7.1, -6.9], "optB88-vdW": [-10.9, -10.0, -9.4], "RPBE": [-39.3, -33.5, -29.4], "range": [32.0, 26.4, 22.5], "range_without_RPBE": [3.6, 2.9, 2.5]}}}, "in_rev-vdW-DF2": {"apart": {"MoO2Br2*": "it lies clear of the slab"}, "along_the_path": {"before": {"eV_against_the_top_on_the_structures_mesh": -0.01, "parting_Mo1–O5_Å": 2.74, "bonded": "Mo to 3 Mo and 3 Si; O to 1 Mo and 1 Si; O to 2 Mo and 1 Si"}, "top": {"eV_against_the_top_on_the_structures_mesh": 0.0, "parting_Mo1–O5_Å": 2.6, "bonded": "Mo to 3 Mo and 3 Si; O to 1 Mo and 1 Si; O to 2 Mo and 1 Si"}}, "at_the_top": {"bonds_to_the_slab_Å": {"Mo1–Si(s)": [2.43, 2.91, 3.06], "Mo1–Mo(s)": [2.72, 3.05, 3.22], "O4–Si(s)": [1.71], "O4–Mo(s)": [2.12], "O5–Si(s)": [1.7], "O5–Mo(s)": [2.13, 2.29]}, "own_bonds_Å": {"Mo1–Br2": 2.47, "Mo1–Br3": 2.48, "Mo1–O4": 2.03}, "bader_charge_e": -2.36, "bader_charges_e": {"Mo1": 1.05, "Br2": -0.4, "Br3": -0.34, "O4": -1.32, "O5": -1.35}, "work_function_eV": {"the_layer_alone": 5.41, "with_it": 5.46}, "wavenumbers_cm-1": "51 57 76 90 95 127 149 206 225 251 408 430 512 559 587", "to_the_nearest_spectators_Å": ["O4–Br(l) 3.04", "Br3–Br(l) 3.05", "O5–Br(l) 3.17"], "structure_Å": "Mo1 0.00 0.00 1.13; Br2 1.52 -0.62 2.98; Br3 -0.93 1.45 2.91; O4 -1.95 -0.52 0.90; O5 -0.01 -2.57 0.71; Mo(s) -0.78 1.25 -1.74; Mo(s) 1.27 -0.20 -1.64; Mo(s) -1.17 -1.56 -0.76; Si(s) 1.04 1.85 -0.05; Si(s) -2.73 0.63 -0.11; Si(s) 1.49 -2.22 -0.02; Mo(s) -0.34 -4.31 -0.74; Br(l) -4.64 -1.66 1.73; Br(l) -0.52 4.24 1.77; Br(l) -2.45 -3.95 2.19"}}, "notes": ["MoO2Br2* is bound differently on the clean face (Mo to 3 Mo and 3 Si; Br to 1 Mo (×2); O to 1 Mo and 1 Si (×2)), so the two faces' values are of unlike states.", "In RPBE the reactant lies above the free molecule at this structure, so barriers and rates from that state mean little there."], "doubts": ["The barrier to getting through the layer from the gas has no estimate here, and may be what limits this step.", "Some of these results are doubtful; see the notes after them."], "notes_on_the_results": {"doubts": ["On PET-MAD 17 of 112 starts of MoO2Br2* on the clean face broke up, so it may split as it lands. Its state is only the lowest that stayed whole."]}, "run_times": ["a search for a fragment's layers with the learned potential PET-MAD (92 atoms): 2,892 s on 16 vCPUs (AMD EPYC).", "anneals by molecular dynamics, and relaxations with a learned potential, and not DFT (82 atoms): 86 s on one shared H100.", "relaxations with a learned potential, and not DFT (82 atoms): 2 s on one shared H100.", "rev-vdW-DF2 relaxation of a slab in our DFT code, 5 runs (82 atoms): 50 to 110 s each on 16 vCPUs (AMD EPYC).", "rev-vdW-DF2 single point on a slab in our DFT code, with a search for lower electronic states, 3 runs (82 to 87 atoms): 25 to 688 s each on 16 vCPUs (AMD EPYC, Intel Xeon).", "a search for a fragment's poses with the learned potential PET-MAD (77 atoms): 1,383 s on 16 vCPUs (AMD EPYC).", "a search for a step's saddles with the learned potential PET-MAD, 2 runs (77 to 87 atoms): 797 to 1,392 s each on 16 vCPUs (AMD EPYC).", "a search for a fragment's poses among spectators with the learned potential PET-MAD (87 atoms): 541 s on 16 vCPUs (AMD EPYC).", "rev-vdW-DF2 search for a saddle and its ends in our DFT code, with the learned potential PET-MAD choosing the steps (87 atoms): 1,081 s on 16 vCPUs (AMD EPYC).", "r²SCAN+rVV10 single point on a slab in our DFT code, with a search for lower electronic states, 2 runs (82 to 87 atoms): 207 to 234 s each on 16 vCPUs (AMD EPYC, Intel Xeon).", "optB88-vdW single point on a slab in our DFT code, with a search for lower electronic states, 2 runs (82 to 87 atoms): 51 to 69 s each on 16 vCPUs (AMD EPYC).", "RPBE single point on a slab in our DFT code, with a search for lower electronic states, 2 runs (82 to 87 atoms): 42 to 67 s each on 16 vCPUs (AMD EPYC, Intel Xeon).", "rev-vdW-DF2 force constants of an adsorbate by finite differences in our DFT code (87 atoms): 443 s on 16 vCPUs (AMD EPYC)."]}